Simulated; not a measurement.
{"formula": "La2ZnP", "space_group": "Cmcm", "property": "plasma frequency and Fermi velocity", "method": {"name": "r²SCAN+rVV10", "program": "The DFT code and BoltzTraP2 26.3.1", "known_error": "In our tests on 28 metals, its plasma frequencies missed the measured ones by 13% in the median and were mostly too high, most of all in the magnets Fe and FeSn, at 1.7 and 2.6 times the measured."}, "notes": ["BoltzTraP2 interpolated the bands from 440 irreducible k-points. The sums over the Fermi surface are at 300 K, without spin–orbit coupling. The plasma frequency is Drude's, unscreened. All electrons are taken to have one mean free path λ, which isn't calculated. Correlations that make electrons heavier are left out.", "These are the figures of the magnetic order that is given, and can change much with that order."], "caution": "The crystal's structure or ground state is in some doubt; see the notes after the results.", "structure": {"cell": {"a": 4.177, "b": 24.83, "c": 4.322}, "sites": [["La", "4c", 0, 0.0718, 0.25], ["La", "4c", 0, 0.309, 0.25], ["Zn", "4c", 0, 0.4683, 0.25], ["P", "4c", 0, 0.1894, 0.25]], "relaxed_in": "r²SCAN+rVV10", "starting_structure": "a calculated one from the Alexandria database"}, "values": {"plasma_frequency_eV": 2.57, "rms_fermi_velocity_1e5_m_per_s": 3.01, "resistivity_times_mean_free_path_1e-16_ohm_m2": 24.9, "lowest_plasma_frequency_eV": 1.04, "highest_plasma_frequency_eV": 3.12, "resistivity_times_mean_free_path_along_best_axis_1e-16_ohm_m2": 17.8, "resistivity_times_mean_free_path_along_worst_axis_1e-16_ohm_m2": 120, "spin_polarisation_of_current_percent": -5}, "ground_state": {"method": "r²SCAN+rVV10", "program": "dft", "energy_above_hull_meV_per_atom": 47, "magnetic_order": "ferromagnetic"}, "notes_on_the_results": {"notes": ["The plasma frequency is 3.12 eV along c, 3.00 along a and 1.04 along b, with a root mean square of 2.57.", "The resistivity times λ is 17.8 × 10⁻¹⁶ Ω m² along c, 17.9 along a and 120 along b, with a harmonic mean of 24.9.", "The mean plasma frequency is 1.77 eV for the majority spin and 1.86 eV for the minority spin, which add in squares. In these sums the two spins have 0.49 and 0.29 states per eV and atom, with root-mean-square velocities of 2.62 and 3.60 × 10⁵ m/s. With one relaxation time, the current's spin polarisation is 5%, in favour of the minority spin.", "The remaining notes are on the crystal's structure and ground state.", "DFT often gives a metal weak moments that the real one lacks, so this one's may not be real."]}, "run_times": {"this_property": ["r²SCAN+rVV10 single point with band energies, 5 runs (8 atoms, 480 k-points, spin-polarised): from 27 s (bands at 85 k-points) to 44 s (bands at 320 k-points) on 16 vCPUs (AMD EPYC), summing to 2.9 min.", "BoltzTraP2, band interpolation and Boltzmann transport, 3 runs (8 atoms, 11 bands): from 3 s (85 irreducible k-points) to 5 s (440 irreducible k-points) on 4 vCPUs (Intel Xeon), summing to 12 s.", "Together these used 47 vCPU-minutes."]}}